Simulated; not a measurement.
{"formula": "Sc8MgC5", "space_group": "C2/m", "property": "electric field gradients and quadrupole couplings", "method": {"name": "r²SCAN", "program": "dft", "known_error": "In our tests on 74 crystals, 83 quadrupole couplings of various elements lay typically 10% from the measured ones, and within 25% four times in five, though small ones can be far off."}, "notes": ["The gradients are for atoms at rest. Vzz is the tensor's principal value of largest size. A coupling is the size of eQVzz/h, for the isotope's tabulated quadrupole moment Q (Stone, IAEA, INDC(NDS)-0833, 2021). A site's number counts its element's sites in the structure's order."], "caution": "Some of these results are doubtful; see the notes after them.", "values": {"sites": {"Sc1": {"Vzz_1e21_V_per_m2": -4.14, "asymmetry": 0.12, "Vzz_axis": "towards a neighbouring C", "isotope": "45Sc", "quadrupole_coupling_size_MHz": 22.0, "highest_NQR_line_MHz": 4.71}, "Sc2": {"Vzz_1e21_V_per_m2": 4.09, "asymmetry": 0.77, "Vzz_axis": "at 60° to its shortest bond (to C)", "isotope": "45Sc", "quadrupole_coupling_size_MHz": 21.8, "highest_NQR_line_MHz": 4.37}, "Sc3": {"Vzz_1e21_V_per_m2": -1.55, "asymmetry": 0.5, "Vzz_axis": "along b", "isotope": "45Sc", "quadrupole_coupling_size_MHz": 8.26, "highest_NQR_line_MHz": 1.72}, "Sc4": {"Vzz_1e21_V_per_m2": -1.95, "asymmetry": 0.91, "Vzz_axis": "along b", "isotope": "45Sc", "quadrupole_coupling_size_MHz": 10.4, "highest_NQR_line_MHz": 2.03}, "Mg": {"Vzz_1e21_V_per_m2": 1.02, "asymmetry": 0.88, "isotope": "25Mg", "quadrupole_coupling_size_MHz": 4.89, "highest_NQR_line_MHz": 1.32}, "C1": {"Vzz_1e21_V_per_m2": 1.24, "asymmetry": 0.41}, "C2": {"Vzz_1e21_V_per_m2": 0.88, "asymmetry": 0.34}, "C3": {"Vzz_1e21_V_per_m2": 1.03, "asymmetry": 0.29}}}, "structure": {"cell": {"a": 17.101, "b": 3.35, "c": 8.46, "beta": 103.5}, "sites": [["Sc", "4i", 0.0771, 0, 0.6406], ["Sc", "4i", 0.2668, 0, 0.351], ["Sc", "4i", 0.3257, 0, 0.0188], ["Sc", "4i", 0.4096, 0, 0.6611], ["Mg", "2a", 0, 0, 0], ["C", "2d", 0, 0.5, 0.5], ["C", "4i", 0.1614, 0, 0.4689], ["C", "4i", 0.2056, 0, 0.8329]], "relaxed_in": "r²SCAN", "starting_structure": "a calculated one from the Alexandria database"}, "ground_state": {"method": "r²SCAN", "program": "dft", "energy_above_hull_meV_per_atom": 26, "magnetic_order": "none"}, "notes_on_the_results": {"notes": ["At Mg, C1, C2 and C3, a coarser mesh of k-points may change the gradient by up to a quarter, or by 0.04 × 10²¹ V/m² where it is small.", "Where the asymmetry is near 1, Vzz's sign and axis say little."]}, "run_times": {"this_property": ["r²SCAN single point with electric field gradients, 2 runs (14 atoms): 12 s (450 k-points) and 22 s (900 k-points) on 16 vCPUs (AMD EPYC)."]}}